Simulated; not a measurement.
{"formula": "VCr3Rh12", "space_group": "P4/mmm", "property": "magnetic moments under pressure", "method": {"name": "r²SCAN, from cells of slightly less and more volume with the shape and atoms relaxed, at 0 K", "program": "dft", "known_error": "In our tests of r²SCAN on three strongly magnetic metals, the net moment's fall with pressure was within 12% of the measured one in two of them, but three times too small in YFe₂, and in 29 crystals whose d ln m/d ln V was 1 or more, another meta-GGA found no magnetic order in half, and typically differed by a factor of two in the rest."}, "notes": ["The remaining notes are on the crystal's structure and ground state.", "r²SCAN puts the magnetic metals Cr, Fe and Co too low in energy beside many of their compounds, so one that has been made can seem unstable, most of all where that element is among its competing phases.", "r²SCAN can give a metal moments that are too large, or that the real one lacks, and can choose the wrong order."], "structure": {"cell": {"a": 3.786, "c": 15.14}, "sites": [["V", "1a", 0, 0, 0], ["Cr", "1b", 0, 0, 0.5], ["Cr", "2g", 0, 0, 0.2511], ["Rh", "1c", 0.5, 0.5, 0], ["Rh", "1d", 0.5, 0.5, 0.5], ["Rh", "2h", 0.5, 0.5, 0.2492], ["Rh", "4i", 0, 0.5, 0.1227], ["Rh", "4i", 0, 0.5, 0.3744]], "relaxed_in": "r²SCAN", "starting_structure": "a calculated one from the Alexandria database"}, "values": {"log_moment_slope_with_log_volume": 1.88, "hydrostatic_bulk_modulus_GPa": 239}, "ground_state": {"method": "r²SCAN", "program": "dft", "energy_above_hull_meV_per_atom": 8, "magnetic_order": "antiferromagnetic"}, "notes_on_the_results": {"notes": ["With 2% less and more volume (steps of 0.02 in ln V), and the shape and atoms relaxed, in the same magnetic order, the pressure changes by +5.03 and −4.55 GPa, which is a bulk modulus of 239 GPa. Each 1% of volume changes a by 0.34% and c by 0.33%.", "The integral of the spin density's size, which is 0.72 μB per atom, changes by −3.81% when squeezed and by +3.70% when stretched, so d ln m/d ln V is 1.88."]}, "run_times": {"this_property": ["r²SCAN relaxation in a fixed cell, 5 runs (32 atoms, 196 k-points, spin-polarised): from 62 s (1 step) to 2.7 min (3 steps) on 16 vCPUs, summing to 8.6 min."]}}